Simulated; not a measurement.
{"formula": "HfTi2Pt9", "space_group": "P4/mmm", "property": "optical response and colour of a metal", "method": {"name": "r²SCAN", "program": "dft", "known_error": "In our tests on 21 metals, its reflectance near 633 nm missed the measured one by 4 percentage points in the median, but by 19 to 28 in copper, TiN and AuAl₂, and in an earlier test by 38 in VN."}, "notes": ["The spectrum is that of independent particles, without local fields or spin–orbit coupling. The free electrons' damping isn't calculated, but taken as 0.1 eV. The transitions between bands are smeared by 0.1 eV, and their lifetimes, which would smooth peaks and dips, are left out.", "A reflectance is a flat surface's at normal incidence, and the colour is that of its mirror reflection in daylight. They and ε are means over polarisations. The film is free-standing and has that mean ε, and the sunlight is AM1.5G. The sphere is far smaller than the wavelength, and a value for a range is a mean over photon energy.", "The lowest plasmon is taken as the first energy at which ε₁ rises through zero with an ε₂ under 2, or under 5 if that zero is sharp."], "values": {"unscreened_plasma_energy_of_free_electrons_eV": 2.02, "least_unscreened_plasma_energy_over_polarisations_eV": 1.75, "polarisation_of_plasmon_and_onset": "across c", "lowest_plasmon_eV": null, "interband_onset_eV": null, "reflectance_percent": {"450 nm": 60, "550 nm": 62, "633 nm": 60, "650 nm": 59}, "permittivity_at_633_nm": {"ε1": 27, "ε2": 40}, "interband_ε2": {"0.5 eV": 18, "0.75 eV": 19, "1 eV": 34, "1.25 eV": 30, "1.5 eV": 26, "2 eV": 42, "3 eV": 34, "5 eV": 8.3}, "colour_CIELAB": {"L*": 83, "a*": -1, "b*": 0, "C*": 1}, "sunlight_absorbed_by_an_opaque_piece_percent": 41, "daylight_through_a_10_nm_film_percent": 9, "width_of_hyperbolic_range_eV": 0.0, "absorption_of_a_small_sphere_in_water_um2_per_um3": {"400 to 700 nm": 6.4, "700 to 1350 nm": 2.2}, "mean_interband_ε2_from_800_to_2500_nm": 26}, "structure": {"cell": {"a": 3.951, "c": 11.851}, "sites": [["Hf", "1a", 0, 0, 0], ["Ti", "2g", 0, 0, 0.3359], ["Pt", "1c", 0.5, 0.5, 0], ["Pt", "2e", 0, 0.5, 0.5], ["Pt", "2h", 0.5, 0.5, 0.3358], ["Pt", "4i", 0, 0.5, 0.1718]], "relaxed_in": "r²SCAN", "starting_structure": "a calculated one from the Alexandria database"}, "ground_state": {"method": "r²SCAN", "program": "dft", "energy_above_hull_meV_per_atom": 9, "magnetic_order": "none"}, "notes_on_the_results": {"notes": ["The free electrons' plasma energy is 2.02 eV (2.1 across c and 1.8 along c). The plasmon is given for light polarised across c, where the crystal conducts best. That polarisation's ε₁ first rises through zero at 0.28 eV, but with an ε₂ of 51 that is too damped to count as a plasmon. That polarisation has no plasmon up to 24 eV.", "Up to 8 eV, the mean ε₂ of the transitions between bands has local peaks of 35 at 1.1 eV and 44 at 2.2 eV. For light polarised across c, the ε₂ of the transitions between bands is already over 1 at 0.3 eV, the lowest energy that is looked at, so no onset is given.", "The absorption of a small sphere of it in water has no strong, clear peak between 0.5 and 5 eV, but rises to 63 μm² per μm³ by 5 eV. The sphere's plasmon needs ε₁ near −3.5 and a small ε₂.", "From 2.52 eV to 2.69 eV, ε₁ is negative for one polarisation and positive for another. But to count as hyperbolic it has to be larger in size than ε₂ in both, and no such range is 0.05 eV wide. Within that stretch it comes nearest at 2.60 eV, where ε is 2.3 + 35i across c and −1.6 + 36i along c."]}, "run_times": {"this_property": ["r²SCAN single point with independent-particle optics (12 atoms, 324 k-points, 162-point k-mesh for the optics, 225 bands, k·p interpolation between the k-points): 3.8 min on 4 vCPUs (Intel Xeon)."]}}